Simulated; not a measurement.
{"formula": "Mg2TiO4", "space_group": "Imma", "property": "phonon spectrum", "method": {"name": "harmonic phonons by finite displacements in r²SCAN", "program": "Our DFT code for the forces and phonopy 4.13 for the dynamical matrices, with our own scripts for the force constants, their interpolation and the sums", "known_error": "In our tests of r²SCAN, 11 of 136 crystals with a measured structure had an imaginary mode, and in 7 crystals whose lowest mode was at 20i to 73i cm⁻¹, VASP's lay within 9 cm⁻¹ of it. Those tests had phonopy's usual interpolation, and not this one, which hasn't been tested against measurement. It's least sure for the softest sound waves, which it can make too stiff or too soft, above all in layers, chains or molecules."}, "notes": ["The force constants are from frozen waves at 5 distinct wavevectors, on a superlattice that is at least 11 Å across.", "The LO–TO splitting is from Born charges and ε∞ found by perturbation theory in our DFT code with r²SCAN.", "The optical frequencies at Γ are without the shift of the longitudinal modes.", "The zone's boundary is listed only where a wave doubles the cell.", "A negative frequency is an imaginary one.", "Wavevectors q are in the reciprocal axes of the conventional cell.", "The remaining notes are on the crystal's structure and ground state.", "In a wide-gap oxide of Ti, V, Nb, Ta, Mo or W, the gap in r²SCAN is typically 0 to 15% below the measured edge of absorption, by our tests."], "caution": "Some of these results are doubtful; see the notes after them.", "values": {"has_imaginary_modes": true, "most_imaginary_frequency_cm-1": -37, "most_imaginary_at": "Γ", "highest_frequency_cm-1": 802, "optical_frequencies_at_gamma_cm-1": [-37, 44, 187, 199, 250, 256, 269, 275, 276, 280, 295, 297, 340, 343, 367, 387, 388, 389, 392, 401, 409, 427, 447, 469, 484, 498, 502, 517, 531, 536, 544, 547, 551, 579, 586, 599, 628, 670, 702], "highest_longitudinal_frequency_at_gamma_cm-1": 802, "frequencies_at_zone_boundary_cm-1": {"q = (1/2, 0, 1/2)": [-28, 57, 106, 132, 193, 205, 207, 223, 250, 276, 284, 300, 310, 322, 332, 340, 352, 373, 378, 382, 396, 404, 405, 413, 437, 443, 450, 465, 486, 511, 520, 535, 541, 542, 557, 567, 577, 609, 609, 660, 729, 730], "q = (0, 0, 1)": [-21, 70, 156, 159, 192, 206, 239, 265, 266, 278, 290, 294, 295, 302, 324, 334, 336, 369, 381, 388, 397, 414, 429, 437, 440, 447, 454, 454, 467, 474, 497, 534, 553, 555, 572, 579, 585, 622, 649, 656, 670, 745], "q = (0, 1/2, 1/2)": [120, 133, 149, 160, 167, 242, 244, 254, 283, 284, 295, 308, 315, 322, 323, 352, 362, 362, 369, 378, 389, 394, 401, 423, 428, 440, 450, 477, 499, 501, 508, 508, 524, 542, 544, 570, 591, 592, 648, 686, 718, 731], "q = (1/2, 1/2, 0)": [147, 147, 176, 176, 235, 235, 246, 246, 267, 267, 297, 297, 306, 306, 351, 351, 364, 364, 373, 373, 407, 407, 418, 418, 434, 434, 437, 437, 465, 465, 537, 537, 551, 551, 576, 576, 602, 602, 640, 640, 702, 702]}, "dispersion_cm-1": {"(ζ, 0, 0)": {"ζ = 0": [-37, 0, 0, 0, 44, 191, 199, 250, 269, 275, 276, 276, 280, 295, 297, 340, 343, 377, 387, 388, 389, 392, 401, 409, 447, 469, 484, 494, 498, 502, 517, 531, 536, 547, 551, 579, 586, 599, 628, 670, 702, 721], "ζ = 5/12*": [-48, 62, 102, 123, 172, 214, 223, 224, 230, 274, 285, 290, 294, 300, 328, 339, 357, 374, 391, 395, 396, 406, 412, 414, 434, 436, 482, 487, 498, 499, 501, 529, 530, 536, 544, 579, 582, 609, 632, 664, 707, 718], "ζ = 1/2*": [-46, 66, 123, 144, 185, 218, 221, 224, 239, 277, 282, 284, 292, 301, 338, 342, 357, 372, 391, 393, 395, 410, 413, 422, 430, 434, 478, 480, 486, 499, 502, 528, 538, 539, 542, 573, 580, 614, 636, 661, 701, 723], "ζ = 1": [-21, 70, 156, 159, 192, 206, 239, 265, 266, 278, 290, 294, 295, 302, 324, 334, 336, 369, 381, 388, 397, 414, 429, 437, 440, 447, 454, 454, 467, 474, 497, 534, 553, 555, 572, 579, 585, 622, 649, 656, 670, 745]}, "(0, ζ, 0)": {"ζ = 0": [0, 0, 0, 44, 173, 187, 235, 250, 256, 269, 275, 276, 280, 297, 340, 343, 367, 381, 387, 389, 392, 401, 409, 427, 447, 469, 484, 486, 498, 517, 531, 536, 544, 547, 551, 574, 579, 586, 628, 670, 702, 734], "ζ = 1/2*": [108, 154, 158, 165, 179, 242, 245, 246, 270, 272, 288, 307, 310, 340, 341, 349, 362, 362, 370, 384, 391, 392, 399, 417, 426, 446, 450, 472, 474, 509, 511, 529, 536, 540, 548, 577, 579, 626, 635, 684, 705, 714], "ζ = 1": [-21, 70, 156, 159, 192, 206, 239, 265, 266, 278, 290, 294, 295, 302, 324, 334, 336, 369, 381, 388, 397, 414, 429, 437, 440, 447, 454, 454, 467, 474, 497, 534, 553, 555, 572, 579, 585, 622, 649, 656, 670, 745]}, "(0, 0, ζ)": {"ζ = 0": [-37, 0, 0, 0, 44, 187, 199, 250, 256, 270, 275, 276, 280, 295, 300, 340, 343, 367, 388, 389, 392, 401, 409, 427, 447, 469, 484, 498, 502, 504, 519, 531, 536, 544, 549, 551, 586, 599, 614, 670, 702, 802], "ζ = 1/2*": [-7, 56, 100, 116, 150, 178, 218, 250, 261, 266, 268, 292, 292, 293, 323, 342, 344, 367, 392, 394, 404, 413, 417, 418, 443, 449, 479, 483, 487, 494, 495, 525, 539, 542, 563, 567, 595, 606, 616, 663, 707, 774], "ζ = 1": [-21, 70, 156, 159, 192, 206, 239, 265, 266, 278, 290, 294, 295, 302, 324, 334, 336, 369, 381, 388, 397, 414, 429, 437, 440, 447, 454, 454, 467, 474, 497, 534, 553, 555, 572, 579, 585, 622, 649, 656, 670, 745]}}, "density_of_states": {"bin_width_cm-1": 40, "percent_of_modes": [0, 1, 2, 4, 5, 5, 8, 8, 8, 10, 10, 8, 5, 10, 6, 4, 2, 4, 2, 0], "percent_imaginary": 0.1}, "mean_frequency_cm-1": null, "zero_point_energy_meV_per_atom": null, "vibrational_entropy_J_per_K_mol_atoms": null, "isochoric_heat_capacity_J_per_K_mol_atoms": null}, "measured": ["Measured on Mg2TiO4 (alloy, Fd-3m): highest zone-centre phonon 728 cm⁻¹ (Raman spectroscopy)."], "structure": {"cell": {"a": 5.932, "b": 5.97, "c": 8.461}, "sites": [["Mg", "4c", 0.25, 0.25, 0.25], ["Mg", "4e", 0, 0.25, 0.636], ["Ti", "4a", 0, 0, 0], ["O", "8h", 0, 0.0147, 0.2272], ["O", "8i", 0.2247, 0.25, 0.0021]], "relaxed_in": "r²SCAN", "starting_structure": "a calculated one from the Materials Project"}, "ground_state": {"method": "r²SCAN", "program": "our DFT code", "energy_above_hull_meV_per_atom": 26, "magnetic_order": "none"}, "notes_on_the_results": {"notes": ["For the interpolation, each force constant, apart from the dipoles' part, which is summed by Ewald's method, is shared among its pair's periodic images, with weights that fall as the seventh power of their distance, and the shares are then adjusted to meet Born and Huang's conditions of rotational invariance and zero stress. That leaves the modes at the superlattice's own wavevectors as they were calculated.", "There are imaginary modes at 3 of the 5 wavevectors that were calculated. The lowest calculated mode is 37i cm⁻¹ at Γ. It has 70% of its kinetic energy on Ti and 21% on O, and moves the atoms mostly along b. Ti moves furthest. So the crystal would distort at 0 K, unless zero-point motion prevents it. Heat can make such a structure stable, which harmonic phonons can't show. The interpolation between the waves goes down to 48i cm⁻¹, which may be its own error.", "The sums over the modes don't count as values, since they need every mode to be real. With every imaginary mode, which is 0.1% of all, taken as a real one of the same size, the sums over the zone give a mean frequency of 402 cm⁻¹, a zero-point energy of 74.7 meV per atom, and at 298 K an entropy of 15.0 and a heat capacity of 18.1 J/(K·mol of atoms).", "The dispersion's lines are in the reciprocal axes of the conventional cell, and run from Γ up to the wave that doubles the primitive cell. A point with * is interpolated, which is least sure for the lowest branches, and can make a real mode imaginary, or an imaginary one real. At ζ = 0 the longitudinal modes have their shift for that direction. A mode with * that lies below the lowest calculated one may be the interpolation's own error. Here the interpolation may well make the lowest modes too soft.", "The remaining notes are on the crystal's structure and ground state.", "Another structure of this formula, one from the Materials Project in space group P4_122, lies 21 meV per atom below the crystal."]}, "run_times": {"this_property": ["Our DFT code, r²SCAN single point, 19 runs (14 atoms, 128 k-points): 13 to 51 s each on 4 vCPUs, summing to 8.4 min.", "Our DFT code, r²SCAN single point, 45 runs (28 atoms, 64 k-points): 10 to 33 s each on 16 vCPUs, summing to 12 min.", "Our DFT code, r²SCAN single point (28 atoms, 64 k-points): 3 s on one H100 GPU.", "Our DFT code, r²SCAN DFPT permittivity and Born charges with their ground state (14 atoms, 4×4×4 k-mesh, further k-points of its own for the field's response): 9 s on 16 vCPUs (AMD EPYC).", "phonopy, phonon spectrum and thermal properties from given force constants (14 atoms): 6 s on 4 vCPUs (AMD EPYC).", "phonopy, phonon spectrum and thermal properties from given force constants (14 atoms): 51 s on 1 vCPU (Intel Xeon).", "phonopy, phonon density of states from given force constants (14 atoms): 20 s on 1 vCPU (Intel Xeon).", "phonopy, phonon dispersion from given force constants (14 atoms): 1 s on 1 vCPU (Intel Xeon).", "Together these used 3.9 vCPU-hours and 3 s of an H100."]}}